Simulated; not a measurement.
{"formula": "Zn2SnSiP4", "space_group": "I-4", "property": "point defect", "of": {"defect": "C on P's site"}, "method": {"name": "DD-RSH-CAM supercell at one k-point, with the atoms held where r²SCAN left them after a search in PBEsol, and corrected for its size", "program": "VASP 6.6.1, with our DFT code for the band gap and the permittivities, and pydefect 0.10.1 for the correction", "known_error": "Four deep acceptors' levels were 0.4 to 1.2 eV deeper than measured."}, "notes": ["Charges from +1 to −1 were calculated, in a supercell of 48 atoms whose images lie 10.3 Å apart. There, at one mean-value k-point, away from Γ, VASP relaxed nine defect structures with PBEsol, and then, with r²SCAN, the best at each charge that the defect held. A relaxation stops, often at its first step in the second functional, once it is predicted to gain under 4 meV more in the first or 8 meV in the second, and that gain is counted. One that runs out of steps may have up to 50 meV left. The size correction (after Kumagai and Oba) uses a static permittivity of 12.1.", "Only the nearest neighbours are listed, so longer bonds may be left out.", "A shallow level's depth isn't the hybrid's own, since the model takes its mass and permittivity from the study in r²SCAN.", "The remaining notes are on the crystal's structure and ground state.", "The gap in r²SCAN is typically 20 to 30% too narrow, by our tests."], "caution": "Some of these results are doubtful; see the notes after them.", "values": {"host_band_gap_eV": 2.03, "stable_charges": [0, -1], "transition_levels": [{"charges": "0/-1", "above_valence_band_eV": 0.04, "below_conduction_band_eV": 1.99, "kind": "shallow acceptor"}]}, "structure": {"cell": {"a": 5.512, "c": 10.9}, "sites": [["Zn", "2a", 0, 0, 0], ["Zn", "2c", 0, 0.5, 0.25], ["Sn", "2b", 0, 0, 0.5], ["Si", "2d", 0, 0.5, 0.75], ["P", "8g", 0.2284, 0.2482, 0.8667]], "relaxed_in": "r²SCAN", "starting_structure": "a calculated one from the Open Quantum Materials Database"}, "ground_state": {"method": "r²SCAN", "program": "our DFT code", "energy_above_hull_meV_per_atom": 9, "magnetic_order": "none"}, "notes_on_the_results": {"notes": ["VASP then ran DD-RSH-CAM on two of the defect's structures and on the perfect cell, with the atoms held. Those are the states that were stable in r²SCAN or might become so, and the hybrid hasn't tested any other charge. The valence-band top is the perfect cell's highest level, moved by r²SCAN's step from its k-point to the true top, and the gap of 2.0 eV is DD-RSH-CAM's by our DFT code. These values leave out spin–orbit coupling, which narrows the ground state's gap by 0.02 eV. DD-RSH-CAM's share of exact exchange falls from 100% at short range to 10% at long range, which is the inverse of the crystal's electronic permittivity, and is half way between at 0.4 Å.", "As the Fermi level rises through the gap, the defect's charge goes from 0 to −1. (0/−1) is shallow: no deeper state of its hole was found, and a hydrogen-like model with a calculated band mass of 0.44 free-electron masses binds it by roughly 0.041 eV. No positive state was found to be stable in the gap.", "Counting from the valence-band top, the study from r²SCAN's energies, in HSE06's gap of 1.9 eV, has (0/−1) shallow, about 0.041 eV from the valence-band top by a hydrogen-like model.", "At a charge of −1, it has 1 Si at 1.86 Å, 2 Zn at 2.06 to 2.09 Å and 1 Sn at 2.18 Å, where P had 1 Si at 2.26 Å, 2 Zn at 2.36 to 2.39 Å and 1 Sn at 2.51 Å.", "In DD-RSH-CAM some of the charge is in a band at a charge of 0, so that state is left out.", "These further numbers aren't settled. A state at a charge of 0 isn't counted, since some of the charge is in a band. If it is counted, then by DD-RSH-CAM's own states, at 0 and −1, (0/−1) lies 0.22 eV above the valence-band top. The energy of so spread a hole depends on the cell. At its one k-point, the perfect crystal's highest filled level lies 0.16 eV below the valence-band top, and the hole gains up to 0.19 eV by exchange with itself."]}, "run_times": {"this_property": ["Our DFT code, r²SCAN DFPT permittivity and Born charges with their ground state (8 atoms, 5×5×5 k-mesh, further k-points of its own for the field's response): 38 s on 4 vCPUs (AMD EPYC 9R45).", "Our DFT code, RPA@r²SCAN dielectric matrix at one q-point with its ground state (8 atoms, 4 k-points, 691 empty bands, 150 eV screening cutoff): 9 s on 16 vCPUs (AMD EPYC).", "Our DFT code, DD-RSH-CAM single point (8 atoms, 5×5×5 k-mesh): 33 s on 16 vCPUs (AMD EPYC).", "Our DFT code, DD-RSH-CAM's screened stand-in single point with band energies (8 atoms, 5×5×5 k-mesh, bands at 6 k-points): 66 s on 16 vCPUs (AMD EPYC).", "Our DFT code, r²SCAN single point (8 atoms, 4×4×4 k-mesh): 6 s on 4 vCPUs (Intel Xeon 6975P-C).", "Our DFT code, HSE06 single point with band energies (8 atoms, 5×5×5 k-mesh, bands at 6 k-points): 51 s on 16 vCPUs (AMD EPYC).", "Our DFT code, r²SCAN single point with band energies (8 atoms, 128 k-points, bands at 4 k-points): 5 s on 4 vCPUs (Intel Xeon 6975P-C).", "Our DFT code, r²SCAN DFPT Γ-point phonons, permittivity and Born charges with their ground state (8 atoms, 5×5×5 k-mesh, further k-points of its own for the field's response): 18 s on 16 vCPUs (AMD EPYC).", "pydefect, finite-size charge corrections, 9 runs: 2 to 3 s each on 4 vCPUs (AMD EPYC), summing to 21 s.", "Its runs, timed or not, include those on the perfect crystal, and the semilocal search for the defect's structures."]}}